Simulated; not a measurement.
{"formula": "Y2SiO5", "space_group": "Pnma", "property": "Seebeck coefficient against doping and temperature", "of": {"carriers": "holes"}, "method": {"name": "Boltzmann equation at a constant relaxation time, on r²SCAN's bands with spin–orbit coupling", "program": "The DFT code and BoltzTraP2 26.3.1", "known_error": "In our only tests with gaps over 1 eV in r²SCAN, on three oxides and TiCoSb, whose gaps reach 2.2 eV, it fell short of all 14 measured coefficients, typically by a third. Our checks add no k-points between the lines that a note describes, so a value can occasionally be off by several times what they show, above all where many bands cross near an edge, as in a supercell."}, "notes": ["Each mass is that of one parabolic band with as many holes and the same conductivity or Seebeck coefficient.", "While one sign of carrier conducts, the coefficient depends on how the relaxation time changes with energy, and not on its length. The second set of values has scattering in proportion to the density of states, which in doped crystals missed measurements by more, nearly always falling short, and sometimes had the wrong sign.", "Doping only moves the Fermi level in the static crystal's bands, which is crude at 10²¹ per cm³. Phonon drag and polarons are left out, and whether the crystal can be so doped or so heated isn't calculated.", "The remaining notes are on the crystal's structure and ground state.", "The gap in r²SCAN is typically 20 to 30% too narrow, by our tests."], "caution": "Some of these results are doubtful; see the notes after them.", "values": {"net_doping_per_cm3": [1e+18, 1e+19, 1e+20, 1e+21], "seebeck_coefficient_microvolt_per_K": {"300 K": [755, 557, 359, 164], "600 K": [801, 603, 404, 203], "900 K": [821, 622, 423, 222]}, "seebeck_coefficient_with_scattering_by_density_of_states_microvolt_per_K": {"300 K": [752, 554, 359, 185], "600 K": [828, 630, 432, 234], "900 K": [849, 650, 452, 250]}, "seebeck_coefficient_by_axis_microvolt_per_K": {"a": {"300 K": [null, null, null, null], "600 K": [null, null, null, null], "900 K": [null, null, null, null]}, "b": {"300 K": [null, null, null, null], "600 K": [805, 607, 408, 207], "900 K": [824, 626, 427, 226]}, "c": {"300 K": [null, null, null, null], "600 K": [null, null, null, null], "900 K": [null, null, null, null]}}, "conductivity_over_relaxation_time_1e18_per_ohm_m_s": {"300 K": [0.0089, 0.089, 0.89, 8.4], "600 K": [0.008, 0.08, 0.8, 7.8], "900 K": [0.0075, 0.075, 0.75, 7.4]}, "conductivity_over_relaxation_time_by_axis_1e18_per_ohm_m_s": {"a": {"300 K": [null, null, null, null], "600 K": [null, null, null, null], "900 K": [null, null, null, null]}, "b": {"300 K": [null, null, null, null], "600 K": [0.019, 0.19, 1.9, 19], "900 K": [0.018, 0.18, 1.8, 18]}, "c": {"300 K": [null, null, null, null], "600 K": [null, null, null, null], "900 K": [null, null, null, null]}}, "fermi_level_below_the_valence_band_top_eV": {"300 K": [-0.17, -0.11, -0.05, 0.02], "600 K": [-0.38, -0.26, -0.14, -0.01], "900 K": [-0.6, -0.42, -0.24, -0.05]}, "conductivity_mass_in_electron_masses": {"300 K": [3.2, 3.2, 3.2, 3.4], "600 K": [3.5, 3.5, 3.5, 3.6], "900 K": [3.7, 3.7, 3.7, 3.8]}, "seebeck_mass_in_electron_masses": {"300 K": [7.6, 7.6, 7.5, 6.9], "600 K": [5.4, 5.4, 5.4, 4.9], "900 K": [4.2, 4.2, 4.2, 3.9]}, "highest_power_factor_over_relaxation_time_1e10_W_per_m_K2_s": {"300 K": 23, "600 K": 32, "900 K": 36}, "doping_at_that_power_factor_per_cm3": {"300 K": 9e+20, "600 K": 1e+21, "900 K": 1e+21}, "seebeck_coefficient_at_that_power_factor_microvolt_per_K": {"300 K": 176, "600 K": 203, "900 K": 222}, "gap_of_these_bands_eV": 5.0}, "structure": {"cell": {"a": 10.12, "b": 3.651, "c": 10.704}, "sites": [["Y", "4c", 0.0999, 0.25, 0.214], ["Y", "4c", 0.1395, 0.25, 0.5527], ["Si", "4c", 0.1827, 0.25, 0.8719], ["O", "4c", 0.0249, 0.25, 0.8436], ["O", "4c", 0.2228, 0.25, 0.0247], ["O", "4c", 0.2662, 0.25, 0.7342], ["O", "4c", 0.2772, 0.25, 0.3744], ["O", "4c", 0.4902, 0.25, 0.1055]], "relaxed_in": "r²SCAN", "starting_structure": "a calculated one from the Alexandria database"}, "ground_state": {"method": "r²SCAN", "program": "dft", "energy_above_hull_meV_per_atom": 80, "magnetic_order": "none"}, "notes_on_the_results": {"notes": ["The bands have a gap of 5.00 eV, against a gap of 5.00 eV without spin–orbit coupling.", "Within 0.3 eV of their top, the valence bands have maxima at a point near k = (0.06, 0.43, 0) (2 valleys) and at a point near k = (0.5, 0.43, 0) (2 valleys, 0.02 eV lower). Here k is in the reciprocal axes of the conventional cell. Valleys with a barrier of under 15 meV between them count as one. Where two bands cross, the interpolation can make the crossing look like a valley.", "The sums count the calculated bands' states within 1.2 eV of the band edges, with BoltzTraP2's limit on the Fermi function's argument (fd._FD_XMAX) set to 60. For the second set, our script finds the mean squared velocity at each energy in bins of 0.005 meV, on up to eight randomly shifted k-meshes.", "BoltzTraP2 interpolated the bands from 603 k-points that symmetry leaves distinct, and misses further points near the edges by about 1 meV. The crystal's lattice planes lie up to 10.7 Å apart, so each k-point near a band edge was put on a line of 16 across the zone, at right angles to those planes. As a check, the sums were repeated with lines of half as many, and with a Fourier series that is smoother from one line to the next, each time with other random shifts. That changes the given tables of Seebeck coefficients and conductivities by 5% or less, with a coefficient's size taken as at least 86 μV/K and at most 500. Any that it changes by over 5%, or doesn't give, is null, as is an axis's coefficient wherever its conductivity is. So is any mass or power factor that rests on one, or itself changes by over 10%, or whose best doping isn't settled.", "The values without an axis are for grains of all orientations side by side. It can conduct under 5% as well along a as it does at best, so the coefficient there is of little use.", "The highest power factor is sought among the dopings of 10¹⁷ to 10²¹ per cm³ that give the coefficient the carriers' own sign, and leave the Fermi level within 0.5 eV of the gap. At 600 and 900 K it is still rising at one of those limits.", "The remaining notes are on the crystal's structure and ground state.", "The crystal lies 80 meV per atom above another structure of this formula, a measured one (COD 1542007) in space group C2/c."]}, "run_times": {"this_property": ["r²SCAN+SOC single point with band energies, 3 runs (32 atoms, 32 k-points): from 48 s (bands at 28 k-points) to 76 s (bands at 107 k-points) on 16 vCPUs, summing to 3.0 min.", "r²SCAN+SOC single point with band energies, 3 runs (32 atoms, 32 k-points): from 2.3 min to 4.5 min (both of those: bands at 154 k-points) on 16 vCPUs (Intel Xeon), summing to 9.5 min.", "BoltzTraP2, band interpolation and Boltzmann transport, 3 runs (32 atoms, 21 bands): from 18 s (326 irreducible k-points) to 33 s (603 irreducible k-points) on 4 vCPUs (AMD EPYC), summing to 78 s.", "BoltzTraP2, band interpolation and search for valleys (32 atoms, 21 bands, 148 irreducible k-points): 3 s on 4 vCPUs (AMD EPYC).", "Together these used 3.4 vCPU-hours."]}}